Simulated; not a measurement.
{"formula": "Ba2CuO3", "space_group": "Immm", "property": "Raman spectrum", "method": {"name": "harmonic modes at Γ, from force constants by displacements in r²SCAN", "program": "The DFT code, with our own scripts for the modes and their symmetries", "known_error": "In our tests on 11 magnets with a gap, ten of them with a U, half of 62 measured Raman lines were met within 1.2%, and nine in ten within 3.8%."}, "notes": ["The magnetic order has less symmetry than the atoms, and the modes are averaged over its domains, so any splitting that it causes is left out.", "Scattering by magnons is left out.", "The remaining notes are on the crystal's structure and ground state.", "r²SCAN can choose the wrong magnetic order, or give one to a crystal that really has none."], "caution": "The crystal's structure or ground state is in some doubt; see the notes after the results.", "values": {"lines_allowed_by_symmetry": 6, "strongest_line_cm-1": null, "strongest_line_percent_of_area": null, "strongest_line_efficiency_1e-9_per_cm_per_sr": null, "total_efficiency_1e-9_per_cm_per_sr": null, "lines": [{"frequency_cm-1": 90, "symmetry": "B3g", "kinetic_energy_and_motion": "Ba 99%"}, {"frequency_cm-1": 90, "symmetry": "B2g", "kinetic_energy_and_motion": "Ba 96%"}, {"frequency_cm-1": 151, "symmetry": "Ag", "kinetic_energy_and_motion": "Ba 100%"}, {"frequency_cm-1": 164, "symmetry": "B2g", "kinetic_energy_and_motion": "O 96%"}, {"frequency_cm-1": 281, "symmetry": "B3g", "kinetic_energy_and_motion": "O 99%"}, {"frequency_cm-1": 450, "symmetry": "Ag", "kinetic_energy_and_motion": "O 100%; stretches Cu–O"}], "optical_modes_by_where_symmetry_allows_them": {"Raman": "2Ag + 2B2g + 2B3g", "infrared": "3B1u + 3B2u + 3B3u"}}, "structure": {"cell": {"a": 3.802, "b": 4.105, "c": 13.09}, "sites": [["Ba", "4i", 0, 0, 0.3544], ["Cu", "2a", 0, 0, 0], ["O", "2d", 0.5, 0, 0.5], ["O", "4i", 0, 0, 0.1469]], "relaxed_in": "r²SCAN", "starting_structure": "a calculated one from the Materials Project"}, "ground_state": {"method": "r²SCAN", "program": "dft", "energy_above_hull_meV_per_atom": 0, "magnetic_order": "antiferromagnetic"}, "notes_on_the_results": {"notes": ["The lines' areas aren't calculated. The DFT code gives a magnet's only in a GGA, and in PBEsol without a U this one has no gap, or almost none.", "A separate calculation of its harmonic spectrum, by frozen waves, found no imaginary mode at its own wavevectors.", "The remaining notes are on the crystal's structure and ground state.", "Without a U, the gap in r²SCAN of a compound with moments on an open d shell can be several times too narrow."]}, "run_times": {"this_property": ["r²SCAN finite-difference Γ-point phonons with their ground state (12 atoms, 108 k-points, spin-polarised): 8.0 min on 16 vCPUs (AMD EPYC).", "PBEsol single point (12 atoms, 48 k-points, spin-polarised): 7 s on 4 vCPUs (AMD EPYC).", "Together these used 2.1 vCPU-hours."]}}